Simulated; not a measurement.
{"formula": "Rb2Sn4O7", "space_group": "P-1", "property": "electric field gradients and quadrupole couplings", "method": {"name": "r²SCAN", "program": "dft", "known_error": "In our tests on 74 crystals, 83 quadrupole couplings of various elements lay typically 10% from the measured ones, and within 25% four times in five, though small ones can be far off."}, "notes": ["The gradients are for atoms at rest. Vzz is the tensor's principal value of largest size. A coupling is the size of eQVzz/h, for the isotope's tabulated quadrupole moment Q (Stone, IAEA, INDC(NDS)-0833, 2021). A site's number counts its element's sites in the structure's order.", "Spin–orbit coupling is left out, which can move the gradients at and beside Sn. In our tests it moved some heavy elements' by next to nothing, and Bi's in Bi₂Se₃ by over half.", "The remaining notes are on the crystal's structure and ground state.", "The gap in r²SCAN is typically 20 to 30% too narrow, by our tests."], "caution": "Some of these results are doubtful; see the notes after them.", "structure": {"cell": {"a": 6.364, "b": 7.319, "c": 10.125, "alpha": 79.94, "beta": 80.96, "gamma": 90}, "sites": [["Rb", "2i", 0.076, 0.3392, 0.1947], ["Rb", "2i", 0.4234, 0.6609, 0.8046], ["Sn", "2i", 0.0939, 0.8574, 0.1183], ["Sn", "2i", 0.2401, 0.1194, 0.5401], ["Sn", "2i", 0.2676, 0.6856, 0.4301], ["Sn", "2i", 0.403, 0.1427, 0.8821], ["O", "2i", 0.046, 0.8482, 0.3243], ["O", "2i", 0.1492, 0.9418, 0.9039], ["O", "2i", 0.1532, 0.3205, 0.8861], ["O", "2i", 0.2296, 0.8356, 0.5835], ["O", "2i", 0.3441, 0.6795, 0.1227], ["O", "2i", 0.3514, 0.0582, 0.0952], ["O", "2i", 0.4579, 0.1522, 0.6759]], "relaxed_in": "r²SCAN", "starting_structure": "a guess, made by putting other elements into another crystal's structure, and relaxing or resizing it with learned potentials"}, "values": {"sites": {"Rb1": {"Vzz_1e21_V_per_m2": 6.37, "asymmetry": 0.66, "Vzz_axis": "at 75° to its shortest bond (to O)", "isotope": "87Rb", "quadrupole_coupling_size_MHz": 20.6, "highest_NQR_line_MHz": 11.0}, "Rb2": {"Vzz_1e21_V_per_m2": 6.08, "asymmetry": 0.81, "Vzz_axis": "at 78° to its shortest bond (to O)", "isotope": "87Rb", "quadrupole_coupling_size_MHz": 19.6, "highest_NQR_line_MHz": 10.8}, "Sn1": {"Vzz_1e21_V_per_m2": -5.85, "asymmetry": 0.95}, "Sn2": {"Vzz_1e21_V_per_m2": -26.0, "asymmetry": 0.35}, "Sn3": {"Vzz_1e21_V_per_m2": -27.2, "asymmetry": 0.15}, "Sn4": {"Vzz_1e21_V_per_m2": 6.16, "asymmetry": 0.78}, "O1": {"Vzz_1e21_V_per_m2": -7.97, "asymmetry": 0.37, "isotope": "17O", "quadrupole_coupling_size_MHz": 4.94, "highest_NQR_line_MHz": 1.44}, "O2": {"Vzz_1e21_V_per_m2": -4.87, "asymmetry": 0.04, "isotope": "17O", "quadrupole_coupling_size_MHz": 3.02, "highest_NQR_line_MHz": 0.905}, "O3": {"Vzz_1e21_V_per_m2": 7.95, "asymmetry": 0.97, "isotope": "17O", "quadrupole_coupling_size_MHz": 4.92, "highest_NQR_line_MHz": 1.31}, "O4": {"Vzz_1e21_V_per_m2": 6.5, "asymmetry": 0.38, "isotope": "17O", "quadrupole_coupling_size_MHz": 4.02, "highest_NQR_line_MHz": 1.18}, "O5": {"Vzz_1e21_V_per_m2": 7.4, "asymmetry": 0.76, "isotope": "17O", "quadrupole_coupling_size_MHz": 4.58, "highest_NQR_line_MHz": 1.26}, "O6": {"Vzz_1e21_V_per_m2": -4.78, "asymmetry": 0.04, "isotope": "17O", "quadrupole_coupling_size_MHz": 2.96, "highest_NQR_line_MHz": 0.888}, "O7": {"Vzz_1e21_V_per_m2": -7.97, "asymmetry": 0.37, "isotope": "17O", "quadrupole_coupling_size_MHz": 4.94, "highest_NQR_line_MHz": 1.44}}}, "ground_state": {"method": "r²SCAN", "program": "dft", "energy_above_hull_meV_per_atom": 0, "magnetic_order": "none"}, "notes_on_the_results": {"notes": ["Where the asymmetry is near 1, Vzz's sign and axis say little."]}, "run_times": {"this_property": ["r²SCAN single point with electric field gradients (26 atoms, 90 k-points): 28 s on 16 vCPUs (Intel Xeon)."]}}